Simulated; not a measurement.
{"formula": "La2ScPd4Sn3", "space_group": "P-4m2", "property": "plasma frequency and Fermi velocity", "method": {"name": "r²SCAN", "program": "The DFT code and BoltzTraP2 26.3.1", "known_error": "In our tests on 28 metals, its plasma frequencies missed the measured ones by 13% in the median and were mostly too high, most of all in the magnets Fe and FeSn, at 1.7 and 2.6 times the measured."}, "notes": ["BoltzTraP2 interpolated the bands from 228 irreducible k-points. The sums over the Fermi surface are at 300 K, without spin–orbit coupling. The plasma frequency is Drude's, unscreened. All electrons are taken to have one mean free path λ, which isn't calculated. Correlations that make electrons heavier are left out."], "structure": {"cell": {"a": 4.577, "c": 10.872}, "sites": [["La", "2g", 0, 0.5, 0.2667], ["Sc", "1a", 0, 0, 0], ["Pd", "1c", 0.5, 0.5, 0.5], ["Pd", "1d", 0, 0, 0.5], ["Pd", "2g", 0, 0.5, 0.8665], ["Sn", "1b", 0.5, 0.5, 0], ["Sn", "2g", 0, 0.5, 0.6269]], "relaxed_in": "r²SCAN", "starting_structure": "a calculated one from the Alexandria database"}, "values": {"plasma_frequency_eV": 2.99, "rms_fermi_velocity_1e5_m_per_s": 3.1, "resistivity_times_mean_free_path_1e-16_ohm_m2": 20.9, "lowest_plasma_frequency_eV": 1.88, "highest_plasma_frequency_eV": 3.42, "resistivity_times_mean_free_path_along_best_axis_1e-16_ohm_m2": 16.3, "resistivity_times_mean_free_path_along_worst_axis_1e-16_ohm_m2": 48.4}, "ground_state": {"method": "r²SCAN", "program": "dft", "energy_above_hull_meV_per_atom": 55, "magnetic_order": "none"}, "notes_on_the_results": {"notes": ["The plasma frequency is 3.42 eV in the ab plane and 1.88 along c, with a root mean square of 2.99. On their own k-mesh, these sums have 0.81 states per eV and atom at the Fermi level.", "The resistivity times λ is 16.3 × 10⁻¹⁶ Ω m² in the ab plane and 48.4 along c, with a harmonic mean of 20.9."]}, "run_times": {"this_property": ["r²SCAN single point with band energies (10 atoms, 196 k-points, bands at 40 k-points): 35 s on 4 vCPUs (Intel Xeon).", "r²SCAN single point with band energies, 4 runs (10 atoms, 196 k-points): from 15 s (bands at 105 k-points) to 36 s (bands at 320 k-points) on 16 vCPUs, summing to 1.8 min.", "BoltzTraP2, band interpolation and Boltzmann transport, 3 runs (10 atoms): from 3 s (7 bands, 40 irreducible k-points) to 5 s (8 bands, 228 irreducible k-points) on 4 vCPUs (Intel Xeon), summing to 11 s.", "Together these used 31 vCPU-minutes."]}}